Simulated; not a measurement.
{"formula": "WSb2O6", "space_group": "Aea2", "property": "relaxed structure and formation energy", "method": {"name": "r²SCAN", "program": "our DFT code", "known_error": "On oxides and halides in our tests, it missed measured formation enthalpies by 0.07 eV per atom and volumes by 1% on average. Its competing phases and elements may have used any of our builds. Put on one zero, their energies agreed within 0.13 meV per atom in nine of ten, but about one magnetic run in fifty ended in another state."}, "notes": ["The values with spin–orbit coupling rest on a further run, with no atom moved. All the others leave it out. In our tests on six compounds, our DFT code and VASP differed by 0.01 eV per atom on average in the coupling's effect on the formation energy.", "The hull is built from a list of measured and predicted phases of these elements, in the same method. Most of those were relaxed by a learned potential and then loosely by DFT, which in a few left the potential's cell as it was.", "In our tests the cohesive energies of 22 transition metals missed by 0.4 eV per atom on average, and a compound carries its elements' errors in proportion.", "A label such as O1 counts that element's sites, in the structure's order.", "The formation energy is relative to bcc W, rhombohedral Sb and O₂ molecules.", "The gap in r²SCAN is typically 20 to 30% too narrow, by our tests."], "values": {"formation_energy_eV_per_atom": -1.809, "energy_above_hull_meV_per_atom": 23, "cohesive_energy_eV_per_atom": 5.15, "band_gap_eV": 2.03, "gap_is_direct": true, "least_direct_gap_eV": 2.03, "density_g_per_cm3": 6.77, "volume_Å3_per_atom": 14.25, "magnetic_order": "none", "formation_energy_with_spin_orbit_eV_per_atom": -1.794, "band_gap_with_spin_orbit_eV": 1.97, "least_direct_gap_with_spin_orbit_eV": 2.02, "dimensions_of_bonding": 3, "is_polar": true, "nearest_neighbours_Å": {"W–O": 1.79, "Sb–O": 1.98}, "neighbours": {"W": "6 O (2 at 1.79, 2 at 1.89 and 2 at 2.12 Å) [WO₆ octahedron, uneven bonds, angles 82 to 100°]", "Sb": "5 O (3 at 1.98 to 2.09 and 2 at 2.63 to 2.65 Å) [SbO₃ trigonal pyramid; 1 more O at 3.13 Å]", "O1": "1 W at 1.89 Å and 2 Sb at 2.09 and 2.65 Å", "O2": "3 Sb (1 at 1.98, 1 at 2.01 and 1 at 2.63 Å, the nearest two 116° apart)", "O3": "2 W at 1.79 and 2.12 Å (147° apart)"}, "shortest_distances_of_other_pairs_Å": {"Sb–Sb": 3.38, "W–W": 3.76, "W–Sb": 3.79}, "lowest_mixture_of_other_formulas": [{"formula": "Sb2O3", "space_group": "Fd-3m", "share_of_atoms": 0.556, "formation_energy_eV_per_atom": -1.406, "structure_is_from": "the Materials Project"}, {"formula": "WO3", "space_group": "Pbcn", "share_of_atoms": 0.444, "formation_energy_eV_per_atom": -2.313, "structure_is_from": "the Materials Project"}], "energy_above_that_mixture_meV_per_atom": 0}, "measured": ["Measured on Sb2WO6 (P-1): band gap 2.38 eV (nanostructure, UV-vis absorption edge of a suspension).", "Measured on Sb2WO6 (P-1): band gap 2.42 eV (nanostructure, UV-vis absorption edge of a suspension).", "Measured on (SbO)2WO4 (tungstibite, P21212): density 6.9 g/cm³ (single crystal).", "Measured on Sb2WO6 (P-1): volume 14.04 Å³/atom (295 K, diffraction)."], "structure": {"cell": {"a": 5.105, "b": 18.232, "c": 5.513}, "sites": [["W", "4a", 0, 0, 0], ["Sb", "8b", 0.0586, 0.1672, 0.466], ["O", "8b", 0.1439, 0.0938, 0.0595], ["O", "8b", 0.1773, 0.2197, 0.7678], ["O", "8b", 0.2471, 0.4708, 0.2899]], "relaxed_in": "r²SCAN", "before_relaxation": {"source": "a guess, made by putting other elements into another crystal's structure, and relaxing or resizing it with learned potentials", "space_group": "Aea2", "cell": {"a": 5.353, "b": 16.781, "c": 5.473}, "sites": [["W", "4a", 0, 0, 0], ["Sb", "8b", 0.0534, 0.1725, 0.4454], ["O", "8b", 0.1055, 0.1053, 0.0666], ["O", "8b", 0.1886, 0.2363, 0.7581], ["O", "8b", 0.2453, 0.4759, 0.2914]]}}, "notes_on_the_results": {"notes": ["DFT reaches this structure both by itself and after a learned potential has taken the relaxation's first steps. No distortion of lower symmetry was looked for, except any that an order of spins or orbitals brings, so the crystal may be unstable against one.", "Through its 6 O, W shares corners with 4 W (W–O–W 147°) and 4 Sb. Through its 5 O, Sb shares edges with 2 Sb, and corners with 2 W and 4 Sb (Sb–O–Sb 117 to 125°).", "The strongest bonds, judged by their lengths, form layers, but the longer bonds between those, of which the shortest is Sb–O at 2.63 Å, add up to enough for the network to count as three-dimensional. They wouldn't if all were about 0.1 Å longer, so calling it three-dimensional says little about how firmly the layers hold.", "The crystal lies 23 meV per atom above another structure of this formula, in space group P-1. That structure has a formation energy of −1.832 eV per atom and 14.3 Å³ per atom, and is listed with 36 atoms in its primitive cell. On its own mesh of k-points, that structure's gap is 1.8 eV in r²SCAN. The Materials Project or the COD lists a sample in that space group.", "No moments survive from a start with parallel spins.", "The band gap is direct, at Γ. The conduction bands are as low at the zone-boundary point k = (0, 1, 0), to within 0.01 eV. Here k is in the reciprocal axes of the conventional cell."]}, "run_times": {"relaxation_and_ground_state": ["The learned potential PET-MAD, first guess at the structure, which DFT may not use (18 atoms): 14 s on 4 vCPUs (AMD EPYC).", "Our DFT code, r²SCAN single point, 3 runs (18 atoms): from 12 s (24 k-points) to 21 s (36 k-points, spin-polarised) on 4 vCPUs (AMD EPYC), summing to 52 s.", "Our DFT code, r²SCAN relaxation, 4 runs (18 atoms): from 18 s (24 k-points, 5 steps) to 32 s (36 k-points, 9 steps) on 4 vCPUs (AMD EPYC), summing to 96 s.", "Our DFT code, r²SCAN relaxation (18 atoms, 168 k-points, 2 steps): 13 s on 16 vCPUs (AMD EPYC).", "Our DFT code, r²SCAN single point with band energies (18 atoms, 36 k-points, bands at 62 k-points): 12 s on 16 vCPUs (AMD EPYC).", "Our DFT code, r²SCAN single point with band energies (18 atoms, 36 k-points, bands at 8 k-points): 15 s on 4 vCPUs (AMD EPYC).", "Our DFT code, r²SCAN+SOC single point with band energies (18 atoms, 24 k-points, bands at 10 k-points): 15 s on 16 vCPUs (AMD EPYC).", "Together these used 22 vCPU-minutes."]}}